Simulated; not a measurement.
{"formula": "Y3C4", "space_group": "P4/mnc", "property": "core-level shift in X-ray photoemission", "of": {"line": "C 1s", "reference": "graphite, in space group 194"}, "method": {"name": "r²SCAN without spin–orbit coupling, with a core electron lifted to the Fermi level on one atom in a supercell of 70 atoms, and the valence electrons relaxed (ΔSCF). Our own script subtracts the reference crystal's result", "program": "VASP 6.6.1", "known_error": "In our tests on 43 lines of metals it missed the measured shifts by 0.3 eV on average, and Pd's and Pt's in intermetallics were about 0.6 too high."}, "notes": ["The sites of C are numbered as the structure lists them, and a value without a site is the mean over its atoms.", "A positive shift is a higher binding energy than the reference's. The initial-state part is from the level's depth in the ground state, and the screening part is positive where the hole is screened less well than in the reference. Satellites, vibrations and surfaces are left out.", "The level's depth is from the crystal's own cell, and the screening part from two runs of the supercell with the same settings, with the hole and without. There the hole's atom is a species of its own, and the others may have softer PAW files.", "The reference was calculated at its measured structure."], "values": {"binding_energy_from_the_fermi_level_eV": 282.48, "binding_energy_shift_eV": -1.92, "initial_state_part_eV": -0.87, "screening_part_eV": -1.04, "binding_energy_from_the_fermi_level_by_site_eV": {"C1": 280.82, "C2": 281.99, "C3": 284.66, "C4": 280.85, "C5": 282.75}, "binding_energy_shift_by_site_eV": {"C1": -3.58, "C2": -2.41, "C3": 0.26, "C4": -3.55, "C5": -1.65}, "initial_state_part_by_site_eV": {"C1": -2.27, "C2": -1.16, "C3": 0.86, "C4": -2.15, "C5": -0.68}, "screening_part_by_site_eV": {"C1": -1.31, "C2": -1.25, "C3": -0.6, "C4": -1.39, "C5": -0.97}, "counted_from": "the Fermi level", "reference_counted_from": "the Fermi level"}, "structure": {"cell": {"a": 8.118, "c": 16.002}, "sites": [["Y", "2a", 0, 0, 0], ["Y", "4e", 0, 0, 0.3127], ["Y", "8h", 0.202, 0.4044, 0], ["Y", "16i", 0.0998, 0.7118, 0.1466], ["C", "4e", 0, 0, 0.1573], ["C", "4e", 0, 0, 0.4595], ["C", "8g", 0.3503, 0.8503, 0.25], ["C", "8h", 0.1058, 0.6954, 0], ["C", "16i", 0.0982, 0.3063, 0.3264]], "relaxed_in": "r²SCAN", "starting_structure": "a calculated one from the Materials Project"}, "ground_state": {"method": "r²SCAN", "program": "our DFT code", "energy_above_hull_meV_per_atom": 0, "magnetic_order": "none"}, "run_times": {"this_property": ["VASP, r²SCAN ground state with its core levels, 2 runs: 23 s (4 atoms, 7,290 k-points) and 24 min (70 atoms, 100 k-points) on 16 vCPUs (AMD EPYC).", "VASP, r²SCAN ΔSCF core-level binding energy from a ground state and a core-hole run, 6 runs: from 6.3 min (96 atoms, 48 k-points) to 20 min (70 atoms, 32 k-points) on 16 vCPUs, summing to 80 min.", "Together these used 28 vCPU-hours.", "Its runs, timed or not, include those on its reference."]}}